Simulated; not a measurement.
{"formula": "C16H34N6O4S2", "space_group": "P-1", "property": "effective masses", "method": {"name": "r²SCAN+rVV10 without spin–orbit coupling or phonons, as the bare bands' conductivity masses, averaged over each edge's carriers at 300 K", "program": "The DFT code and BoltzTraP2 26.3.1"}, "notes": ["A carrier's mass is the harmonic mean over directions.", "The distance to the next band is the least at one k-point, among the states within 0.1 eV of the edge.", "Values are capped at 50 mₑ. A heavier mass is only rough, and the interpolation's noise can make it far too light.", "Coordinates of k are in the reciprocal axes of the conventional cell.", "The remaining notes are on the crystal's structure and ground state.", "In a crystal of molecules, the gap in r²SCAN+rVV10 was typically 35 to 45% narrower than by G₀W₀ in our tests."], "caution": "Some of these results are doubtful; see the notes after them.", "structure": {"cell": {"a": 7.476, "b": 8.329, "c": 9.864, "alpha": 117.21, "beta": 97.56, "gamma": 99.93}, "sites": [["C", "2i", 0.0599, 0.1992, 0.4642], ["C", "2i", 0.0784, 0.6993, 0.9153], ["C", "2i", 0.2159, 0.8497, 0.0624], ["C", "2i", 0.2524, 0.7795, 0.5813], ["C", "2i", 0.2525, 0.2963, 0.4698], ["C", "2i", 0.255, 0.5827, 0.4693], ["C", "2i", 0.262, 0.8093, 0.1932], ["C", "2i", 0.3322, 0.2151, 0.9782], ["H", "2i", 0.03, 0.2468, 0.1224], ["H", "2i", 0.0409, 0.2586, 0.5843], ["H", "2i", 0.0474, 0.0493, 0.4181], ["H", "2i", 0.0113, 0.5858, 0.9328], ["H", "2i", 0.1189, 0.5078, 0.3852], ["H", "2i", 0.148, 0.642, 0.8191], ["H", "2i", 0.1336, 0.7788, 0.2293], ["H", "2i", 0.1665, 0.9484, 0.8544], ["H", "2i", 0.2695, 0.8689, 0.5274], ["H", "2i", 0.2739, 0.2534, 0.3515], ["H", "2i", 0.3143, 0.6841, 0.1521], ["H", "2i", 0.3523, 0.2527, 0.5289], ["H", "2i", 0.363, 0.5816, 0.4037], ["H", "2i", 0.3677, 0.8414, 0.6858], ["H", "2i", 0.3674, 0.9256, 0.2926], ["H", "2i", 0.4737, 0.5371, 0.8772], ["H", "2i", 0.494, 0.307, 0.1962], ["O", "2i", 0.0823, 0.7788, 0.6325], ["O", "2i", 0.2921, 0.4945, 0.5603], ["N", "2i", 0.2523, 0.0468, 0.9618], ["N", "2i", 0.2976, 0.0114, 0.0832], ["N", "2i", 0.4542, 0.3406, 0.1127], ["S", "2i", 0.2691, 0.2602, 0.8302]], "relaxed_in": "r²SCAN+rVV10", "starting_structure": "a measured one from the Crystallography Open Database"}, "values": {"electron_mass_mₑ": 2.3, "electron_masses_by_direction_mₑ": {"at 16° from b": 1.3, "at 5° from a": 2.8, "at 7° from the normal to the ab plane": 4.7}, "electron_density_of_states_mass_mₑ": 2.3, "effective_density_of_conduction_states_at_300_K_per_cm3": 8.5e+19, "conduction_bottom_at": "zone-boundary point k = (0, 0.5, −0.5)", "distance_to_the_next_conduction_band_eV": 0.36, "hole_mass_mₑ": 5.1, "hole_masses_by_direction_mₑ": {"along a": 2.0, "at 10° from b": 11, "at 2° from the normal to the ab plane": "over 50"}, "hole_density_of_states_mass_mₑ": 6.3, "effective_density_of_valence_states_at_300_K_per_cm3": 4e+20, "valence_top_at": "zone-boundary point k = (0, 0.5, 0)", "distance_to_the_next_valence_band_eV": 0.11}, "ground_state": {"method": "r²SCAN+rVV10", "program": "dft", "energy_above_hull_meV_per_atom": 197, "magnetic_order": "none"}, "notes_on_the_results": {"notes": ["The valence band comes within 0.02 eV of its top at the zone-boundary point k = (0, 0.5, −0.5) too.", "Holes, whose edge lies at the zone-boundary point k = (0, 0.5, 0): 2.03 mₑ along a, 11.1 at 10° from b and 180 at 2° from the normal to the ab plane, with a harmonic mean of 5.10. Their band comes within 0.02 eV of that edge at the zone-boundary point k = (0, 0.5, −0.5), where the gap counts as direct. Their density-of-states mass, with all bands and valleys, is 6.31 mₑ. At the edge's own wavevector, the next band lies 0.21 eV lower. Among the states within 0.1 eV of the edge, that vertical distance falls to about 0.11 eV.", "The remaining notes are on the crystal's structure and ground state.", "Its volume ends 7% smaller than in the measured structure from which it began. The calculation leaves out thermal and zero-point expansion."], "on_the_method": {"known_error": "We have no test on crystals of molecules or on bands as narrow as its holes', whose masses depend strongly on the functional, and whose real carriers often hop as small polarons."}}, "run_times": {"this_property": ["r²SCAN+rVV10 single point with band energies, 5 runs (62 atoms, 3×3×3 k-mesh): from 19 s (bands at 58 k-points) to 53 s (bands at 290 k-points) on 16 vCPUs, summing to 3.1 min.", "BoltzTraP2, band interpolation and Boltzmann transport (62 atoms, 6 bands, 458 irreducible k-points): 7 s on 4 vCPUs (AMD EPYC).", "Together these used 50 vCPU-minutes."]}}